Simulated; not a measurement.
{"formula": "C12H9GdN2O8", "space_group": "Cc", "property": "Mössbauer parameters", "of": {"nucleus": "155Gd"}, "method": {"name": "r²SCAN+rVV10", "program": "dft", "known_error": "In our tests its isomer shifts missed 17 measured ones by 0.02 mm/s on average, of a range of 0.7."}, "notes": ["The parameters are for atoms at rest. Velocities are for the γ ray of 86.5 keV. The coupling is eQVzz, for the ground level's tabulated quadrupole moment Q of +1270 mb (Stone, IAEA, INDC(NDS)-0833, 2021).", "The isomer shift is against a source in SmPd₃, from the density at the nucleus by a straight line that is fitted to the measured shifts of 17 sites. Thirteen of those sites are in closely related silicides, and none is in an oxide. In our tests on three metals, Vzz was 0.4 to 1.6 times the measured one.", "Spin–orbit coupling is left out, which can move the gradients at and beside Gd. In our tests it moved some heavy elements' by next to nothing, and Bi's in Bi₂Se₃ by over half.", "The gradients are those of the magnetic state, whose order, uneven filling of the orbitals or slight distortion can give a site a gradient or an asymmetry that the structure's symmetry forbids.", "The remaining notes are on the crystal's structure and ground state.", "The gap in r²SCAN+rVV10 is typically 20 to 30% too narrow, by our tests.", "r²SCAN+rVV10 can choose the wrong magnetic order, or give one to a crystal that really has none."], "caution": "The crystal's structure or ground state is in some doubt; see the notes after the results.", "values": {"sites": {"Gd": {"isomer_shift_mm_per_s": 0.56, "quadrupole_coupling_mm_per_s": 2.05, "Vzz_1e21_V_per_m2": 4.65, "asymmetry": 0.23, "Vzz_axis": "at 37° to its shortest bond (to O)"}}}, "structure": {"cell": {"a": 17.571, "b": 10.232, "c": 7.278, "beta": 97.23}, "sites": [["N", "4a", 0, 0.0906, 0], ["N", "4a", 0.0276, 0.3217, 0.8662], ["H", "4a", 0.1172, 0.2152, 0.4132], ["H", "4a", 0.1102, 0.4042, 0.2329], ["H", "4a", 0.2054, 0.0943, 0.8815], ["H", "4a", 0.2281, 0.4547, 0.8023], ["H", "4a", 0.2386, 0.1379, 0.3235], ["H", "4a", 0.2594, 0.2243, 0.1585], ["H", "4a", 0.2823, 0.1988, 0.739], ["H", "4a", 0.3355, 0.0784, 0.7273], ["H", "4a", 0.488, 0.2645, 0.0255], ["Gd", "4a", 0.3944, 0.2397, 0.4553], ["C", "4a", 0.0131, 0.1415, 0.5025], ["C", "4a", 0.0361, 0.4449, 0.8118], ["C", "4a", 0.0691, 0.1057, 0.9421], ["C", "4a", 0.0837, 0.1301, 0.441], ["C", "4a", 0.0884, 0.2419, 0.8962], ["C", "4a", 0.107, 0.4965, 0.7826], ["C", "4a", 0.1139, 0.0065, 0.4123], ["C", "4a", 0.1639, 0.2898, 0.8805], ["C", "4a", 0.1711, 0.4191, 0.8189], ["C", "4a", 0.399, 0.4684, 0.1139], ["C", "4a", 0.465, 0.0241, 0.7798], ["C", "4a", 0.4734, 0.472, 0.0345], ["O", "4a", 0.1811, -0.0001, 0.3487], ["O", "4a", 0.2256, 0.2186, 0.9227], ["O", "4a", 0.2682, 0.2142, 0.2935], ["O", "4a", 0.3077, 0.1472, 0.6511], ["O", "4a", 0.36, 0.4279, 0.6096], ["O", "4a", 0.3808, 0.3626, 0.185], ["O", "4a", 0.4035, 0.0267, 0.3243], ["O", "4a", 0.4688, 0.1355, 0.7096]], "relaxed_in": "r²SCAN+rVV10", "starting_structure": "a measured one from the Crystallography Open Database"}, "ground_state": {"method": "r²SCAN+rVV10", "program": "dft", "energy_above_hull_meV_per_atom": 171, "magnetic_order": "ferromagnetic", "kind_of_order_is_decided_in_this_method": false}, "notes_on_the_results": {"notes": ["No hyperfine field is given, since in our tests at Eu and Gd its contact part was 3 to 8 times the whole measured field.", "The remaining notes are on the crystal's structure and ground state.", "The magnetic order is undecided, since the lowest states are too close to rank with confidence."]}, "run_times": {"this_property": ["r²SCAN+rVV10 single point with electric field gradients (64 atoms, 60 k-points, spin-polarised): 3.6 min on 16 vCPUs (AMD EPYC)."]}}